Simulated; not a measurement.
{"formula": "In2Sn3F8", "space_group": "C2/c", "property": "lattice thermal conductivity", "of": {"temperature_K": 300}, "method": {"name": "the phonons' Boltzmann equation by relaxation times, with three-phonon and isotope scattering, and wave-like tunnelling between branches, on forces from r²SCAN+rVV10", "program": "The DFT code and phono3py 4.13, with our own scripts for the force constants", "known_error": "In our tests near 300 K, some in PBEsol, crystals that were too anharmonic for this method or had imaginary modes came out at 0.3 to 4 times the measured value."}, "notes": ["The crystal is taken as perfectly ordered, and any mixing of its elements on one kind of site, as in a solid solution, would usually lower the conductivity, and greatly if their masses differ widely.", "An element's sites are numbered in the order in which the structure lists them.", "Wavevectors q are in the reciprocal axes of the conventional cell.", "The values leave out spin–orbit coupling.", "The remaining notes are on the crystal's structure and ground state.", "The gap of a halide in r²SCAN+rVV10 is typically 25 to 35% too narrow, by our tests."], "caution": "Some of these results are doubtful; see the notes after them.", "values": {"conductivity_W_per_m_K": null}, "structure": {"cell": {"a": 12.063, "b": 7.823, "c": 12.432, "beta": 103.98}, "sites": [["In", "8f", 0.2716, 0.1696, 0.3565], ["Sn", "4e", 0, 0.9228, 0.25], ["Sn", "8f", 0.1179, 0.2128, 0.0393], ["F", "8f", 0.0862, 0.0983, 0.3657], ["F", "8f", 0.1359, 0.0365, 0.1777], ["F", "8f", 0.2014, 0.3572, 0.1729], ["F", "8f", 0.227, 0.4027, 0.9614]], "relaxed_in": "r²SCAN+rVV10", "starting_structure": "a calculated one from the Alexandria database"}, "ground_state": {"method": "r²SCAN+rVV10", "program": "dft", "energy_above_hull_meV_per_atom": 110, "magnetic_order": "none"}, "notes_on_the_results": {"notes": ["The conductivity isn't settled, since the fitted force constants give imaginary phonons, among them one of 13i cm⁻¹ at q = (0, 2/3, 0) (in the Brillouin zone of C2/c), with 43% of its kinetic energy on Sn (29% on Sn2 and 14% on Sn1), 35% on F (15% on F1) and 22% on In, so the crystal may be unstable at 0 K in this method, though the error from the fit or the k-points can be as large in a soft mode.", "With the imaginary modes simply left out, phono3py gives 0.53 W/(m K) at 300 K, as a mean over directions, with principal values from 0.44 to 0.68. That is by relaxation times and tunnelling, and without four-phonon scattering. It may be far off, and counts as no value. In our test in DFT, five real crystals with modes of up to 110i cm⁻¹ came out at 0.3 to 1.9 times their measured conductivities.", "Its harmonic spectrum, by frozen waves, leaves it unsettled whether any mode is imaginary. The lowest came out at 11i cm⁻¹ at q = (0, 2/3, 0).", "The remaining notes are on the crystal's structure and ground state.", "The crystal's relaxation moved far from the starting structure.", "The crystal's strongest bonds, judged by their lengths, formed chains before its relaxation, and now form a three-dimensional network.", "Started from a learned potential's guess instead, DFT relaxes the crystal into another form, with space group C2/c and 19.93 Å³ per atom, which is 18 meV per atom lower, and which the energy above the hull doesn't count."]}, "run_times": {"this_property": ["Drawing of randomly displaced supercells: 3 s on 4 vCPUs (AMD EPYC).", "r²SCAN+rVV10 single point, 70 runs: from 8 s (78 atoms, 2 k-points) to 37 s (104 atoms, 2 k-points) on 16 vCPUs, summing to 20 min.", "r²SCAN+rVV10 single point, 4 runs (78 atoms, 1 k-point): 12 to 22 s each on 4 vCPUs (AMD EPYC), summing to 65 s.", "r²SCAN DFPT permittivity and Born charges with their ground state (26 atoms, 18 k-points, further k-points of its own for the field's response): 39 s on 16 vCPUs (AMD EPYC).", "phono3py, harmonic phonons, after a fit of force constants to given forces (26 atoms, 350 q-points): 3.9 min on 16 vCPUs (AMD EPYC).", "phono3py, phonon Boltzmann transport by relaxation times with three-phonon scattering, after a fit of force constants to given forces (26 atoms, 350 q-points): 10 min on 16 vCPUs (AMD EPYC).", "Together these used 9.2 vCPU-hours."]}}